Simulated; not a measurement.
{"formula": "Pb4MnS5", "space_group": "I4", "property": "relaxed structure and formation energy", "method": {"name": "r²SCAN+rVV10", "program": "dft"}, "notes": ["A learned potential took the relaxation's first steps, and DFT finished it. No distortion of lower symmetry was looked for, except any that an order of spins or orbitals brings, so the crystal may be unstable against one.", "The values with spin–orbit coupling rest on a further run, with no atom moved and the spins started along c. All the others leave it out. In our tests on four compounds of Pb, formation energies lay 0.12 eV per atom below measured enthalpies on average without the coupling, and 0.03 below with it.", "The hull is built from a list of measured and predicted phases of these elements, in the same method. Most of those were relaxed by a learned potential and then loosely by DFT, which in a few left the potential's cell as it was.", "In our tests the cohesive energies of 22 transition metals missed by 0.4 eV per atom on average, and a compound carries its elements' errors in proportion.", "Without spin–orbit coupling, which lowers free atoms of Tl, Pb, Bi and Po, the cohesive energy is too high.", "A label such as S1 counts that element's sites, in the structure's order.", "Our list of phases has no other structure of this formula, so none was compared.", "Its gap is called direct or indirect in the zone of the magnetic cell, which is twice as large as the crystal's primitive cell and folds its bands.", "Without spin–orbit coupling, the gap in r²SCAN+rVV10 of a compound of Pb, Bi or Po can be far wider than the real one, as it is in PbTe and Bi₂Te₃.", "With spin–orbit coupling a gap in r²SCAN+rVV10 is usually too narrow, so it needn't be nearer the real one than the gap without.", "r²SCAN+rVV10 can choose the wrong magnetic order, or give one to a crystal that really has none."], "caution": "Some of these results are doubtful; see the notes after them.", "values": {"formation_energy_eV_per_atom": -0.719, "energy_above_hull_meV_per_atom": 38, "cohesive_energy_eV_per_atom": 3.84, "band_gap_eV": 1.12, "gap_is_direct": false, "least_direct_gap_eV": 1.23, "density_g_per_cm3": 7.05, "volume_Å3_per_atom": 24.6, "magnetic_order": "antiferromagnetic", "kind_of_order_is_decided_in_this_method": true, "net_moment_μB_per_formula_unit": 0.0, "formation_energy_with_spin_orbit_eV_per_atom": -0.627, "band_gap_with_spin_orbit_eV": 0.69, "dimensions_of_bonding": 3, "is_polar": true, "nearest_neighbours_Å": {"Mn–S": 2.53, "Pb–S": 2.82}, "neighbours": {"Pb": "6 S at 2.82 to 3.20 Å [PbS₆ octahedron, uneven bonds, angles 78 to 97°]", "Mn": "5 S (1 at 2.53 and 4 at 2.60 Å) [MnS₅ square pyramid]", "S1": "1 Mn at 2.53 Å and 4 Pb at 2.88 Å", "S2": "1 Mn at 2.60 Å and 5 Pb at 2.82 to 3.20 Å"}, "shortest_distances_of_other_pairs_Å": {"Pb–Mn": 3.96}, "lowest_mixture_of_other_formulas": [{"formula": "PbS", "space_group": "Fm-3m", "share_of_atoms": 0.8, "formation_energy_eV_per_atom": -0.671, "structure_is_from": "the Materials Project"}, {"formula": "MnS", "space_group": "F-43m", "share_of_atoms": 0.2, "formation_energy_eV_per_atom": -1.103, "structure_is_from": "the Materials Project"}], "energy_above_that_mixture_meV_per_atom": 38}, "structure": {"cell": {"a": 9.136, "c": 5.895}, "sites": [["Pb", "8c", 0.1004, 0.2984, 0], ["Mn", "2a", 0, 0, 0.461], ["S", "2a", 0, 0, 0.0325], ["S", "8c", 0.0972, 0.2659, 0.5088]], "relaxed_in": "r²SCAN+rVV10", "before_relaxation": {"source": "a calculated one from the Alexandria database", "space_group": "I4", "cell": {"a": 9.197, "c": 5.98}, "sites": [["Pb", "8c", 0.1014, 0.298, 0], ["Mn", "2a", 0, 0, 0.4575], ["S", "2a", 0, 0, 0.0444], ["S", "8c", 0.0952, 0.2644, 0.5125]]}}, "notes_on_the_results": {"notes": ["Through its 6 S, Pb shares edges with 9 Pb and 2 Mn, and corners with 5 Pb (Pb–S–Pb 168 to 172°) and 2 Mn. Through its 5 S, Mn shares edges with 8 Pb, and corners with 8 Pb.", "The formation energy is relative to fcc Pb, antiferromagnetic δ-Mn (lower in r²SCAN+rVV10 than its usual form) and orthorhombic S₈.", "The MnS in the mixture lies 13 meV per atom below its usual form, which is in space group Fm-3m (COD 9008675).", "A non-collinear magnetic order, of which none was calculated, is likely to be lower."], "on_the_method": {"known_error": "On compounds with a large volume per atom in our tests, it missed measured formation enthalpies by 0.06 eV per atom and volumes by 1.7% on average. Its competing phases and elements may have used any of our builds. Put on one zero, their energies agreed within 0.13 meV per atom in nine of ten, but about one magnetic run in fifty ended in another state."}}, "run_times": {"relaxation_and_ground_state": ["The learned potential PET-OMat, first guess at the structure, which DFT may not use (10 atoms): 9 s on 4 vCPUs (AMD EPYC).", "r²SCAN+rVV10 single point, 5 runs (spin-polarised): from 7 s (10 atoms, 45 k-points, light settings) to 11 s (20 atoms, 24 k-points, light settings) on 4 vCPUs (AMD EPYC), summing to 43 s.", "r²SCAN+rVV10 single point, 5 runs (spin-polarised): from 8 s (20 atoms, 24 k-points, light settings) to 64 s (20 atoms, 96 k-points) on 16 vCPUs (Intel Xeon), summing to 1.9 min.", "r²SCAN+rVV10 relaxation (10 atoms, 45 k-points, spin-polarised, 6 steps): 11 s on 16 vCPUs (Intel Xeon).", "r²SCAN+rVV10 single point with band energies, 5 runs (20 atoms, spin-polarised): from 11 s (18 k-points, bands at 13 k-points) to 2.0 min (96 k-points, bands at 90 k-points) on 16 vCPUs, summing to 6.1 min.", "r²SCAN+rVV10+SOC single point with band energies, 2 runs (20 atoms, 18 k-points): 29 s (bands at 13 k-points) and 60 s (with a search for the band edges over many further k-points) on 16 vCPUs (Intel Xeon).", "Together these used 2.6 vCPU-hours."]}}